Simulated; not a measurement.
{"property": "adsorption energy", "adsorbate": "BF3", "adsorbate_name": "boron trifluoride", "adsorbate_formula": "BF3", "surface": "bare Ta(110)", "series": ["Adsorption of the compounds MF3 on bare Ta(110), changing the central atom M", "Adsorption of BF3 on the close-packed faces of bare metals, changing the metal"], "definition": "The energy of the slab with one adsorbate, less those of the relaxed clean slab and the free adsorbate, so that a negative one means binding. It has no zero-point, thermal or spin–orbit term.", "method": "Plane-wave PAW DFT, with a dipole correction and Gaussian smearing of 0.2 eV, extrapolated to none. r²SCAN+rVV10 relaxed the slabs at a cutoff of 570 eV with a shifted 3×3 mesh. rev-vdW-DF2 and vdW-DF2 each relaxed the lowest structure and its references again, with no search of its own (so a looser form may be lower in it) and with the slab scaled to its own lattice, at 510 eV (570 for vdW-DF2). The free adsorbate is in a box, at Γ with 0.01 eV of smearing. The DFT code's cutoffs are the middle of a smooth edge, and its single points have its search for lower electronic states. The slab's runs have no spin.", "slab": "The slab was cut from the bulk crystal, with 4 atomic layers. The lowest 2 are held at the bulk's places. Its cell has 64 Ta, and one adsorbate on one side, which is 0.81 per nm².", "search": "The learned potential PET-MAD with D3 and another learned potential proposed poses from 208 starts and 48 further moves. DFT took a few steps in 4 trials, and went on to relax 2. The search was for the whole molecule, and didn't look for its reactions, whose products may lie much lower. Starts were put in contact, so a barrier may lie between the gas and a structure here.", "known_errors": "Against 16 measured energies of NH₃ and small organic molecules on Cu, Ag, Au and Pt, r²SCAN+rVV10 failed our check. It missed them by 0.22 eV on average (31% of their mean), always binding too strongly, and changes between like cases by 0.22 eV (42%). The other methods' errors in the energies were 11% in rev-vdW-DF2, 34% in vdW-DF2 and 55% in RPBE (4 cases). None of those adsorbates had B or F. Against the RPA on its own structures, on Cu, Ru, Mo and TiN, r²SCAN+rVV10 bound molecules more strongly by 0.42 eV on average (44%, in 38 cases), and atoms and radicals by 0.45 eV (12%, in 17). rev-vdW-DF2 did so by 21% and 13%. In 70 random cases, two searches that were at least as thorough as this one differed by over 0.05 eV in five (by up to 1.2 eV, or about 50%), and in a sixth only one of them found a minimum with the molecule whole. So a lower structure is missed in a few per cent or more. In 25 cases, 1.3 to 2 times the area moved the energy by 0.02 eV on average (1%), and 0.19 at most. On ten metallic faces two more held layers moved CO's and O's energies by 0.06 eV on average (2%), and by 0.13 at most.", "adsorption_energy_eV": {"r²SCAN+rVV10": -1.09, "rev-vdW-DF2": -0.75, "vdW-DF2": -0.44}, "agreement": "The 3 functionals agree on the sign. They span 0.65 eV, or 60% of r²SCAN+rVV10's value.", "log10_of_the_desorption_rate_per_s": {"about": "Only an estimate, which takes the binding energy for the barrier. Its prefactor of 1e16 per second is assumed, and could be off by two or three powers of ten. Each 0.1 eV of error in the energy is about another, and r²SCAN+rVV10 mostly binds too strongly, so the true rate is probably higher, and may lie outside the range. A reaction may come first.", "150 °C": {"r²SCAN+rVV10": 3, "range_over_the_functionals": [3, 11]}, "300 °C": {"r²SCAN+rVV10": 6, "range_over_the_functionals": [6, 12]}}, "in_r²SCAN+rVV10": {"geometry": {"about": "A bond here is a distance within 0.4 Å of the sum of two covalent radii, or 0.3 Å with H.", "binding": "Its B is bonded to 3 Ta of the surface; 3 of its F are each bonded to 1 Ta of the surface.", "bonds_to_the_surface": {"adsorbate B (which had bonds to 3 F) to surface Ta": {"ang": [2.46, 2.54, 2.54], "bond_index_ICOBI": [0.3, 0.26, 0.26]}, "adsorbate F (which had bonds to 1 B) to surface Ta": {"ang": [2.28, 2.29, 2.35], "bond_index_ICOBI": [0.2, 0.2, 0.18]}}, "height_of_its_lowest_B_over_the_outermost_Ta_ang": 1.92, "its_most_changed_bonds_free_and_adsorbed_ang": {"B–F": [[1.311, 1.423], [1.311, 1.423], [1.311, 1.41]]}, "angles_free_and_adsorbed_deg": {"at its bonded B": [[120.0, 120.0, 120.0], [109.8, 110.1, 110.1]]}, "largest_move_in_the_slab_but_for_H_ang": {"Ta": 0.15}, "shortest_distance_to_its_periodic_images_ang": 9.1}, "parts_of_the_energy_eV": {"straining_the_slab": 0.23, "straining_the_adsorbate": 2.02, "joining_the_two_in_those_shapes": -3.34}, "rVV10's_term_within_the_whole_eV": -0.25, "bader_charges_e": {"net_on_the_adsorbate's_atoms": -1.1, "at_its_closest_bonds_before_and_after": {"adsorbate B (which had bonds to 3 F)": [2.51, 1.46], "adsorbate F (which had bonds to 1 B)": [-0.84, -0.85], "surface Ta": [-0.13, 0.32]}}, "dipole_of_the_free_adsorbate_debye": 0.0, "work_function_clean_and_covered_eV": [4.98, 4.9], "d_band_centre_of_the_clean_site_from_the_fermi_level_eV": {"Ta": 1.24}, "vibrations": {"about": "Harmonic and unscaled. The slab is fixed. Modes against the surface are rough, and those under 100 cm⁻¹ aren't listed.", "free_per_cm": [1465, 1461, 886, 684, 477, 476], "adsorbed_per_cm": [988, 956, 828, 587, 382, 381, 239, 208, 200, 132, 116, 110], "change_of_zero_point_energy_on_adsorption_eV": -0.02}, "other_relaxed_structures": [{"binding": "No atom of it is within bonding distance of the surface, and it has no ordinary hydrogen bond.", "energy_from_the_same_zero_eV": -0.27}], "structure": {"about": "In Å, from the slab's nearest atom, with z along the outward normal.", "cell_ang": [[11.41, 0.0, 0.0], [-3.803, 10.757, 0.0], [0.0, 0.0, 24.0]], "adsorbate": ["B 1.56 0.92 1.78", "F 0.33 0.37 2.23", "F 2.64 0.16 2.27", "F 1.67 2.27 2.23"], "nearest_atoms_of_the_slab": ["Ta 0.00 0.00 0.00", "Ta 1.91 2.70 0.00", "Ta 2.89 -0.02 -0.06", "Ta -0.99 2.73 -0.19", "Ta 0.94 -2.68 -0.18", "Ta 4.74 2.71 -0.18", "Ta 5.76 0.00 -0.14", "Ta 3.83 -2.73 -0.14", "Ta -2.87 0.00 -0.16", "Ta 0.95 5.41 -0.16"]}}, "as_the_other_functionals_relaxed_it": {"rev-vdW-DF2": {"lattice_longer_by_percent": 0.2, "bond_from_its_B_to_Ta_ang": 2.5}, "vdW-DF2": {"lattice_longer_by_percent": 2.7, "binding": "2 of its F are each bonded to 1 Ta of the surface; its B is bonded to 1 Ta of the surface.", "bond_from_its_F_to_Ta_ang": 2.26}}, "orbital_levels_from_the_vacuum_eV": {"about": "An empty level within 1.2 eV of the vacuum is left out.", "r²SCAN+rVV10": {"free_adsorbate": {"highest_filled": -10.54}}}, "runs_below": "They are those on the slab with its adsorbate, and any that ran out of memory. The references' had like inputs, and are left out with their warnings. The first steps were stopped after six on purpose, which the DFT code can call a failure.", "run_times": ["relaxations with a learned potential, and not DFT (68 atoms): 21 s on one shared H100.", "search for poses with the learned potential PET-MAD-S 1.6.0 and D3 (68 atoms): 525 s on 16 vCPUs (Intel Xeon).", "run in the DFT code that needed more memory, 10 runs: 170 to 1,111 s each on 8 vCPUs (AMD EPYC, Intel Xeon).", "r²SCAN+rVV10 first steps from several poses in the DFT code (68 atoms): 1,646 s on 16 vCPUs (Intel Xeon).", "r²SCAN+rVV10 relaxation (68 atoms): 489 s on 16 vCPUs (Intel Xeon).", "r²SCAN+rVV10 forces at displaced structures, for vibrations, in the DFT code (68 atoms): 3,307 s on 16 vCPUs (AMD EPYC).", "r²SCAN+rVV10 single point (68 atoms): 774 s on 16 vCPUs (Intel Xeon).", "r²SCAN+rVV10 single point (68 atoms): 2,303 s on 8 vCPUs (Intel Xeon).", "rev-vdW-DF2 relaxation (68 atoms): 828 s on 8 vCPUs (Intel Xeon).", "rev-vdW-DF2 single point (68 atoms): 194 s on 8 vCPUs (AMD EPYC).", "vdW-DF2 relaxation (68 atoms): 481 s on 16 vCPUs (AMD EPYC).", "vdW-DF2 single point (68 atoms): 276 s on 8 vCPUs (Intel Xeon)."]}